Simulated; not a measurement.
{"formula": "Ca3Ag5F12", "space_group": "P-62m", "property": "plasma frequency and Fermi velocity", "method": {"name": "r²SCAN", "program": "The DFT code and BoltzTraP2 26.3.1", "known_error": "In our tests on 28 metals, its plasma frequencies missed the measured ones by 13% in the median and were mostly too high, most of all in the magnets Fe and FeSn, at 1.7 and 2.6 times the measured."}, "notes": ["BoltzTraP2 interpolated the bands from 182 irreducible k-points. The sums over the Fermi surface are at 300 K, without spin–orbit coupling. The plasma frequency is Drude's, unscreened. All electrons are taken to have one mean free path λ, which isn't calculated. Correlations that make electrons heavier are left out.", "These are the figures of the magnetic order that is given, and can change much with that order.", "The remaining notes are on the crystal's structure and ground state.", "Without a U, r²SCAN can turn an insulating oxide or halide with moments into a metal.", "r²SCAN can give a metal moments that are too large, or that the real one lacks, and can choose the wrong order."], "caution": "Some of these results are doubtful; see the notes after them.", "values": {"plasma_frequency_eV": 0.3, "rms_fermi_velocity_1e5_m_per_s": 0.6, "resistivity_times_mean_free_path_1e-16_ohm_m2": 348, "lowest_plasma_frequency_eV": 0.23, "highest_plasma_frequency_eV": 0.41, "resistivity_times_mean_free_path_along_best_axis_1e-16_ohm_m2": 189, "resistivity_times_mean_free_path_along_worst_axis_1e-16_ohm_m2": 600, "spin_polarisation_of_current_percent": -98}, "structure": {"cell": {"a": 9.497, "c": 3.675}, "sites": [["Ag", "2c", "1/3", "2/3", 0], ["Ag", "3f", 0.2715, 0, 0], ["Ca", "3g", 0.6398, 0, 0.5], ["F", "3f", 0.5163, 0, 0], ["F", "3f", 0.8039, 0, 0], ["F", "6k", 0.1906, 0.4571, 0.5]], "relaxed_in": "r²SCAN", "starting_structure": "a calculated one from the Alexandria database"}, "ground_state": {"method": "r²SCAN", "program": "dft", "energy_above_hull_meV_per_atom": 91, "magnetic_order": "ferromagnetic", "kind_of_order_is_decided_in_this_method": false}, "notes_on_the_results": {"notes": ["The plasma frequency is 0.23 eV in the ab plane and 0.41 along c, with a root mean square of 0.30.", "The resistivity times λ is 600 × 10⁻¹⁶ Ω m² in the ab plane and 189 along c, with a harmonic mean of 348.", "The mean plasma frequency is 0.03 eV for the majority spin and 0.30 eV for the minority spin, which add in squares. In these sums the two spins have 0.01 and 0.14 states per eV and atom, with root-mean-square velocities of 0.34 and 0.61 × 10⁵ m/s. With one relaxation time, the current's spin polarisation is 98%, in favour of the minority spin.", "In this method it has few carriers, whose number rests on a slight overlap of the bands, so these figures are only rough.", "The remaining notes are on the crystal's structure and ground state.", "The magnetic order is undecided, since the lowest states are too close to rank with confidence."]}, "run_times": {"this_property": ["r²SCAN single point with band energies, 5 runs (20 atoms, 648 k-points, spin-polarised): from 53 s (bands at 35 k-points) to 2.6 min (bands at 320 k-points) on 16 vCPUs (AMD EPYC), summing to 8.9 min.", "BoltzTraP2, band interpolation and Boltzmann transport, 3 runs (20 atoms, 16 bands): from 5 s (35 irreducible k-points) to 6 s (182 irreducible k-points) on 4 vCPUs (AMD EPYC), summing to 16 s.", "Together these used 2.4 vCPU-hours."]}}